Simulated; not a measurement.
{"material": "rock-salt MgO with 5 Be for Mg in 16 formula units, in the lowest arrangement found, stress-free", "wanted": "its permittivity, soft modes and gap, as a capacitor's dielectric", "series": ["rock-salt MgO with n times 1 Be for Mg, in the lowest arrangement found, stress-free: the share changes"], "method": "Plane-wave PAW DFT in VASP 6.6.1 (a patched build, r10), at 0 K and without spin, in a neutral periodic cell, Mg₁₁Be₅O₁₆. It has a cutoff of 600 eV, mostly the GW potentials, a correction for Pulay stress, and 16 k-points, moved a quarter of a step off Γ. The learned potential PET-MAD relaxed all 16 distinct arrangements of the added and missing atoms. It then searched for distortions from 235 shaken starts, and PBEsol relaxed its lowest 8 minima and went on from the lowest. As each Be can leave its site in many ways, the stress-free cell at first had three searches, of which a later one replaced the first only if PBEsol put it 3 meV per formula unit lower. As the cell repeats, its added Be atoms form endless rows of sites under 4 Å apart. Each functional relaxed the atoms and the lattice itself, and went on downhill wherever a vibration at Γ was unstable, alone or with a strain, whose stiffness was taken from the learned potential. So only distortions with this cell's period were tried. PBEsol then relaxed the cell again from the lowest minimum of at least eight more searches, each four times as long as the first and from another seed. None ended in another form of this phase that was clearly lower. Lower forms may remain. Force constants are by central differences: along all 93 directions in PBEsol, and along the soft and polar ones (8 in r²SCAN+rVV10 and 14 in the LDA) in the others, with PBEsol's between the rest. Optical permittivities and Born charges are by perturbation theory, which VASP doesn't have for meta-GGAs. So each permittivity that is labelled r²SCAN+rVV10 has that functional's structure and forces, but PBEsol's optical part and Born charges on that structure. For fields of 1 MV/cm, the atoms are relaxed at fixed strain under the field's forces on their zero-field Born charges, with the symmetry that the field leaves. Gaps are on a finer mesh through Γ. A hybrid's is for the r²SCAN+rVV10 structure, as PBEsol's gap there plus the hybrid's change from it on a coarse mesh. The dielectric-dependent hybrid is PBE0 with its share of exact exchange set to 1 over PBEsol's mean optical permittivity there.", "definitions": "Permittivities are relative and at fixed strain, for one domain with classical ions at 0 K, and have no part from moving walls, hopping defects or carriers. a, b and c are the conventional axes of the ideal rock-salt structure, as this cell deforms them. Where it shears them, values along a, b and c are along the three perpendicular directions that lie nearest to them. A mean is a third of the trace. A numerical range is for every force constant being 0.1 eV/Å² stiffer or softer, and a permittivity is given as over a value where a direction that carries a dipole is too flat to resolve. The permittivity between two fields is the change in electric displacement over the change in field, each applied to the relaxed cell. An axis's soft mode is the lowest transverse vibration that gives at least a tenth of the ions' permittivity along it, or else the one that gives most. Where several give about a tenth, a slight change in the forces can change which that is. A negative frequency is an imaginary one. A polar distortion is one that allows a polarisation which the ions on their ideal sites wouldn't, and may be only a dopant's off-centring. Shifts are from the nearest ideal sites, less the anions' mean shift. Their polarisation has no part from the electrons, and includes that of the atoms that move around a dopant or vacancy, which isn't ferroelectricity. Space groups hold within 0.012 Å, and coordinations are Hoppe's effective ones. A cell's framework is the bonds of the cations on Mg's sites, up to 1.3 times each one's mean length. The cell counts as its phase while it keeps most of the ideal framework's bonds, gains few others, and keeps roughly its shape, so it may be tilted, distorted, or rebuilt around a dopant.", "known_errors": ["Against measurements, where the first method is judged by marks that were set beforehand. In these checks alone, a cell with any polar distortion counts as having a 1/ε of 0, since none of the measured crystals is ferroelectric.", "1/ε of rock-salt oxides at room temperature, in r²SCAN+rVV10, PBEsol and the LDA: 4 values are off by a mean 20%, 32% and 29%, or with signs −18%, −32% and −27% (mark 20%). That passes.", "1/ε between undoped oxides or their axes, in r²SCAN+rVV10, PBEsol and the LDA: 20 changes are off by 23%, 24% and 26% of their mean size (mark 50%); the sign is right in 20, 20 and 20 of 20 (mark 80%). That passes. Scored again afterwards, with each polar cell's own permittivity: 20 changes are off by 24%, 26% and 26% of their mean size; the sign is right in 20, 19 and 20 of 20.", "1/ε with doping or alloying, in rutile, perovskites and MgO, where Al in rutile has only a sign, in r²SCAN+rVV10, PBEsol and the LDA: 7 changes are off by 132%, 122% and 136% of their mean size (mark 50%); the sign is right in 8, 5 and 7 of 10 (mark 80%). That misses. Scored again afterwards, with each polar cell's own permittivity: 7 changes are off by 62%, 72% and 63% of their mean size; the sign is right in 8, 6 and 7 of 10.", "The permittivity in a field has no check against measurements for such oxides.", "Undoped oxides' soft modes at room temperature, in r²SCAN+rVV10, PBEsol and the LDA: 11 values are off by a mean 17%, 27% and 15%, or with signs −14%, −27% and −9% (mark 15%). That misses.", "Undoped oxides' lattice constants at room temperature, in r²SCAN+rVV10, PBEsol and the LDA: 12 values are off by a mean 0.2%, 0.3% and 1.2%, or with signs −0.2%, −0.3% and −1.2% (mark 0.5%). That passes.", "Undoped oxides' optical permittivity, which for the first method is PBEsol's on its structure, in r²SCAN+rVV10, PBEsol and the LDA: 7 values are off by a mean 15%, 16% and 15%, or with signs 15%, 16% and 15% (mark 10%). That misses.", "Undoped oxides' gaps, mostly optical ones, in HSE06, the dielectric-dependent hybrid, r²SCAN+rVV10, PBEsol and the LDA: 18 values are off by a mean 8%, 6%, 29%, 42% and 40%, or with signs −2.6%, 3.0%, −29%, −42% and −40% (mark 10%); 11 changes are off by 38%, 20%, 38%, 48% and 43% of their mean size (mark 50%); the sign is right in 10, 11, 10, 9 and 10 of 11 (mark 80%). That passes.", "Measured films of about Mg₁₃Be₃O₁₆ have a permittivity of 18 (Lee and others), nearly twice MgO's, which this method misses: r²SCAN+rVV10 gives about 9.6, against MgO's 9.5.", "A finer k-mesh moved a soft mode's force constant by up to 0.1 eV/Å² in rutile, anatase and SrTiO₃, which is about 3% of a permittivity of 100, and 30% of one of 1,000. Equivalent axes can differ by as much. Four cases were repeated whole on finer meshes, which moved their gaps by under 1%.", "In the first 63 repeats in Quantum ESPRESSO, with other potentials, PBEsol's 1/ε differed by a median 3%. Soft crystals differed more: KTaO₃'s permittivity was about 330 here and 2,500 there, and BaO's 109 and 75.", "A doped cell is one arrangement, and not an average over them. So the arrangement, and the cell's shape, can decide the sign of a change, and of a trend with the share.", "The learned potential slightly favours polar forms. Of the first 135 cells that were searched again from another seed, two ended lower, by 1 and 4 meV per formula unit. "], "doubts": ["Some of these results are doubtful; see the notes after them."], "static_permittivity_along_a_b_c": {"r²SCAN+rVV10": [9.78, 9.38, 9.29], "PBEsol": [10.5, 10.0, 9.9], "LDA": [10.0, 9.7, 9.53]}, "mean_static_permittivity": {"r²SCAN+rVV10": 9.48, "PBEsol": 10.1, "LDA": 9.75}, "principal_static_permittivities": {"r²SCAN+rVV10": [8.36, 8.65, 11.4], "PBEsol": [8.76, 9.1, 12.6], "LDA": [8.34, 8.58, 12.3]}, "optical_permittivity_along_a_b_c": {"PBEsol on the r²SCAN+rVV10 structure": [3.15, 3.16, 3.16], "PBEsol": [3.17, 3.18, 3.18], "LDA": [3.12, 3.14, 3.13]}, "along a (the most polarisable axis in PBEsol)": {"static_permittivity's_numerical_range": {"r²SCAN+rVV10": [9.69, 9.87], "PBEsol": [10.4, 10.6], "LDA": [9.91, 10.1]}, "permittivity_between_fields_of_±1_MV_per_cm": {"r²SCAN+rVV10": 9.78, "PBEsol": 10.5, "LDA": 10.0}, "polarisation_gained_in_each_field_uC_per_cm2": {"r²SCAN+rVV10": [0.78, 0.78], "PBEsol": [0.84, 0.84], "LDA": [0.8, 0.8]}, "energy_stored_in_each_field_J_per_cm3": {"r²SCAN+rVV10": [0.39, 0.39], "PBEsol": [0.42, 0.42], "LDA": [0.4, 0.4]}}, "soft_mode_along_a_b_c_per_cm": {"r²SCAN+rVV10": [443, 420, 420], "PBEsol": [424, 378, 402], "LDA": [288, 392, 416]}, "its_share_of_the_ions'_permittivity": {"r²SCAN+rVV10": [0.13, 0.09, 0.18], "PBEsol": [0.11, 0.12, 0.12], "LDA": [0.1, 0.13, 0.13]}, "the_cell's_lowest_and_highest_optical_vibration_per_cm": {"PBEsol": [155, 979]}, "gap_eV": {"r²SCAN+rVV10": 5.55, "PBEsol": 4.54, "LDA": 4.88, "HSE06": 6.54, "dielectric-dependent hybrid": 7.97}, "dielectric-dependent_hybrid's_share_of_exact_exchange": 0.317, "space_group": {"r²SCAN+rVV10": "P1, with a polar distortion", "PBEsol": "P1, with a polar distortion", "LDA": "P1, with a polar distortion"}, "a_b_c_A": {"r²SCAN+rVV10": [4.182, 4.135, 4.132], "PBEsol": [4.203, 4.153, 4.151], "LDA": [4.15, 4.103, 4.103]}, "angles_deg": {"r²SCAN+rVV10": [92.1, 87.7, 92.2], "PBEsol": [92.1, 87.8, 92.2], "LDA": [92.0, 87.9, 92.1]}, "volume_per_formula_unit_A3": {"r²SCAN+rVV10": 17.83, "PBEsol": 18.08, "LDA": 17.43}, "mean_polar_shift_of_Mg_along_a_b_c_A": {"r²SCAN+rVV10": [-0.085, 0.049, -0.043], "PBEsol": [-0.087, 0.05, -0.044], "LDA": [-0.081, 0.047, -0.041]}, "polarisation_of_the_ions'_shifts_by_formal_charges_uC_per_cm2": {"r²SCAN+rVV10": 68.2, "PBEsol": 66.9, "LDA": 66.5}, "what_explains_them_in_r²SCAN+rVV10": {"by_element": {"Mg": {"mean_bond_A": 2.078, "shortest_bond_A": 1.955, "coordination": 5.8, "largest_shift_A": 0.22, "mean_PBEsol_born_charge_along_a_b_c_e": [1.99, 1.99, 1.98]}, "Be": {"mean_bond_A": 1.583, "shortest_bond_A": 1.533, "coordination": 3.0, "largest_shift_A": 1.12, "mean_PBEsol_born_charge_along_a_b_c_e": [1.79, 1.83, 1.83]}, "O": {"largest_shift_A": 0.27, "mean_PBEsol_born_charge_along_a_b_c_e": [-1.93, -1.94, -1.94]}}, "framework's_bonds": {"ideal": 96, "lost": 15, "new": 0}, "valence_edge": {"over_the_mean_potential_at_the_oxygen_cores_eV": 121.55, "elements'_shares": {"O": 0.97}}, "conduction_edge": {"over_the_mean_potential_at_the_oxygen_cores_eV": 127.09, "elements'_shares": {"O": 0.51, "Mg": 0.32, "Be": 0.17}}}, "changes": {"from": "rock-salt MgO, stress-free", "1000 over the mean static permittivity": {"r²SCAN+rVV10": -0.2, "PBEsol": -0.5, "LDA": -3.7, "methods_agree_on_the_sign": "too close to tell"}, "the permittivity between fields of ±1 MV/cm along the most polarisable axis": {"r²SCAN+rVV10": 0.31, "PBEsol": 0.4, "LDA": 0.6, "methods_agree_on_the_sign": "yes"}, "the gap, in eV": {"r²SCAN+rVV10": -0.2, "PBEsol": -0.11, "LDA": -0.16, "HSE06": -0.12, "dielectric-dependent hybrid": -0.14, "methods_agree_on_the_sign": "yes"}}, "r²SCAN+rVV10_structure": {"cell_A": [[4.181, 3.977, 4.136], [4.019, 4.129, -4.126], [-4.343, 4.29, -4.288]], "fractional_positions": {"Mg": "0.2418 0.0261 0.7322; 0.0012 0.2517 0.2442; 0.0143 0.0106 0.9962; 0.5069 0.2355 0.7530; 0.5132 0.9867 0.4936; 0.7649 0.9745 0.2437; 0.7461 0.2499 0.4739; 0.7240 0.5027 0.7237; 0.4970 0.7454 0.2292; 0.4874 0.4902 0.9896; 0.7597 0.7310 0.0093", "Be": "0.2587 0.2652 0.0931; 0.0185 0.7385 0.8635; 0.0032 0.5062 0.6172; 0.2403 0.5114 0.3673; 0.2252 0.7600 0.5826", "O": "0.0106 0.9990 0.4781; 0.9870 0.2769 0.7146; 0.0130 0.5037 0.9727; 0.5140 0.9844 0.9838; 0.2514 0.0405 0.2102; 0.4899 0.4865 0.4783; 0.0152 0.7473 0.2255; 0.2337 0.5224 0.7056; 0.2632 0.2591 0.4805; 0.5035 0.2323 0.2274; 0.7755 0.9694 0.7495; 0.4697 0.7516 0.7149; 0.2327 0.7678 0.9607; 0.7334 0.4936 0.2171; 0.7498 0.2507 0.9810; 0.7547 0.7293 0.4880"}}, "notes_on_the_results": {"doubts": ["From some starts the learned potential relaxed the rock-salt cell into another structure, which it put about 73 meV per formula unit lower, so that cell is probably only metastable."]}, "run_times": ["a search with the learned potential PET-MAD, 5 runs (8 to 32 atoms): 26 to 240 s each on 16 vCPUs (AMD EPYC).", "a search with the learned potential PET-MAD, 18 runs (32 atoms): 192 to 318 s each on 32 vCPUs (AMD EPYC, Intel Xeon).", "PBEsol relaxation in VASP, 34 runs (32 atoms): 28 to 451 s each on 32 vCPUs (AMD EPYC, Intel Xeon).", "PBEsol forces on displaced atoms in VASP, 14 runs (32 atoms): 318 to 563 s each on 32 vCPUs (AMD EPYC, Intel Xeon).", "r²SCAN+rVV10 relaxation in VASP, 3 runs (32 atoms): 238 to 447 s each on 32 vCPUs (AMD EPYC, Intel Xeon).", "PBEsol permittivity and Born charges by perturbation theory in VASP, 2 runs (32 atoms): 286 to 419 s each on 32 vCPUs (AMD EPYC).", "r²SCAN+rVV10 forces on displaced atoms in VASP, 5 runs (32 atoms): 322 to 483 s each on 32 vCPUs (AMD EPYC, Intel Xeon).", "LDA relaxation in VASP, 3 runs (32 atoms): 33 to 136 s each on 32 vCPUs (AMD EPYC, Intel Xeon).", "LDA forces on displaced atoms in VASP, 4 runs (32 atoms): 90 to 377 s each on 32 vCPUs (AMD EPYC, Intel Xeon).", "r²SCAN+rVV10 relaxation under constant forces in VASP, 2 runs (32 atoms): 419 to 1,633 s each on 32 vCPUs (AMD EPYC).", "PBEsol relaxation under constant forces in VASP, 2 runs (32 atoms): 74 to 92 s each on 32 vCPUs (AMD EPYC).", "LDA permittivity and Born charges by perturbation theory in VASP (32 atoms): 283 s on 32 vCPUs (AMD EPYC).", "LDA relaxation under constant forces in VASP, 2 runs (32 atoms): 71 to 72 s each on 32 vCPUs (AMD EPYC).", "r²SCAN+rVV10 levels on a fine mesh in VASP (32 atoms): 100 s on 32 vCPUs (Intel Xeon).", "PBEsol levels on a fine mesh in VASP, 3 runs (32 atoms): 78 to 89 s each on 32 vCPUs (AMD EPYC).", "LDA levels on a fine mesh in VASP (32 atoms): 79 s on 32 vCPUs (Intel Xeon).", "HSE06 single point in VASP, 4 runs (8 to 32 atoms): 30 to 522 s each on 32 vCPUs (AMD EPYC).", "dielectric-dependent hybrid single point in VASP (32 atoms): 378 s on 32 vCPUs (AMD EPYC).", "a relaxation with the learned potential PET-MAD (32 atoms): 35 s on 8 vCPUs (Intel Xeon).", "PBEsol relaxation in VASP, 4 runs (8 to 16 atoms): 9 to 29 s each on 16 vCPUs (AMD EPYC, Intel Xeon).", "PBEsol forces on displaced atoms in VASP (16 atoms): 86 s on 16 vCPUs (AMD EPYC).", "r²SCAN+rVV10 relaxation in VASP, 2 runs (8 to 16 atoms): 57 to 439 s each on 16 vCPUs (AMD EPYC, Intel Xeon).", "PBEsol permittivity and Born charges by perturbation theory in VASP (16 atoms): 111 s on 16 vCPUs (Intel Xeon).", "r²SCAN+rVV10 forces on displaced atoms in VASP (16 atoms): 383 s on 16 vCPUs (AMD EPYC).", "LDA relaxation in VASP, 2 runs (8 to 16 atoms): 5 to 36 s each on 16 vCPUs (Intel Xeon).", "LDA forces on displaced atoms in VASP (16 atoms): 42 s on 16 vCPUs (AMD EPYC).", "PBEsol levels on a fine mesh in VASP, 2 runs (8 to 16 atoms): 25 to 38 s each on 16 vCPUs (AMD EPYC, Intel Xeon)."]}